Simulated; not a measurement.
{"formula": "Cu2GaAlSe2S2", "space_group": "C2", "property": "electric field gradients and quadrupole couplings", "method": {"name": "r²SCAN", "program": "dft", "known_error": "In our tests on 74 crystals, 83 quadrupole couplings of various elements lay typically 10% from the measured ones, and within 25% four times in five, though small ones can be far off."}, "notes": ["The gradients are for atoms at rest. Vzz is the tensor's principal value of largest size. A coupling is the size of eQVzz/h, for the isotope's tabulated quadrupole moment Q (Stone, IAEA, INDC(NDS)-0833, 2021). A site's number counts its element's sites in the structure's order.", "The remaining notes are on the crystal's structure and ground state.", "r²SCAN puts Cu's and Ag's filled d levels too high, so such a compound's gap is typically 0.6 to 1.1 eV too narrow, and can close."], "caution": "Some of these results are doubtful; see the notes after them.", "values": {"sites": {"Cu1": {"Vzz_1e21_V_per_m2": -1.68, "asymmetry": 0.12, "Vzz_axis": "at 32° to its shortest bond (to S)", "isotope": "63Cu", "quadrupole_coupling_size_MHz": 8.96, "highest_NQR_line_MHz": 4.49}, "Cu2": {"Vzz_1e21_V_per_m2": -1.48, "asymmetry": 0.01, "Vzz_axis": "at 32° to its shortest bond (to S)", "isotope": "63Cu", "quadrupole_coupling_size_MHz": 7.86, "highest_NQR_line_MHz": 3.93}, "Ga": {"Vzz_1e21_V_per_m2": 0.86, "asymmetry": 0.11, "isotope": "69Ga", "quadrupole_coupling_size_MHz": 3.55, "highest_NQR_line_MHz": 1.78}, "Al": {"Vzz_1e21_V_per_m2": 0.29, "asymmetry": 0.17, "isotope": "27Al", "quadrupole_coupling_size_MHz": 1.04, "highest_NQR_line_MHz": 0.31}, "Se": {"Vzz_1e21_V_per_m2": 14.6, "asymmetry": 0.77}, "S": {"Vzz_1e21_V_per_m2": -6.15, "asymmetry": 0.98, "isotope": "33S", "quadrupole_coupling_size_MHz": 10.3, "highest_NQR_line_MHz": 5.93}}}, "structure": {"cell": {"a": 7.705, "b": 10.788, "c": 5.462, "beta": 135.1}, "sites": [["Cu", "2a", 0, 0, 0], ["Cu", "2b", 0, 0.2795, 0.5], ["Ga", "2a", 0, 0.5131, 0], ["Al", "2b", 0, 0.7711, 0.5], ["Se", "4c", 0.2442, 0.1417, 0.9971], ["S", "4c", 0.249, 0.8897, 0.5072]], "relaxed_in": "r²SCAN", "starting_structure": "a calculated one from the Materials Project"}, "ground_state": {"method": "r²SCAN", "program": "dft", "energy_above_hull_meV_per_atom": 30, "magnetic_order": "none"}, "notes_on_the_results": {"notes": ["By Löwdin's projections, Cu1's d orbitals hold 9.83 electrons, and dxy + dx²−y² − (dxz + dyz)/2 − dz² is +0.01, with z along the axis of Vzz; Cu2's d orbitals hold 9.83 electrons, and dxy + dx²−y² − (dxz + dyz)/2 − dz² is +0.01, with z along the axis of Vzz. These counts move charge from anions to cations, so they compare only between sites with like neighbours, and to about 0.03 electron. A positive imbalance makes Vzz more positive, but uneven p orbitals, which aren't counted, often outweigh it.", "Where the asymmetry is near 1, Vzz's sign and axis say little."]}, "run_times": {"this_property": ["r²SCAN single point with electric field gradients (8 atoms, 245 k-points): 22 s on 4 vCPUs (AMD EPYC).", "r²SCAN single point (8 atoms, 245 k-points): 27 s on 4 vCPUs (AMD EPYC).", "Together these used 3.3 vCPU-minutes."]}}